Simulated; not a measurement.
{"series": "Ions by the loss of Me from MMeI, in the gas", "what_changes": "the central atom, M", "about": "These values are gathered from the members' own records, and the series may have further members that aren't given here. A pair of members is compared in the methods that have both. The methods disagree on it if two put it in opposite orders, each by more than any stated margin, and it's otherwise too close to tell if one is within that margin. Signs are counted likewise. A percentage is null where the mean size is within the margin. Agreement between methods doesn't show that they're right.", "quantities": [{"quantity": "the threshold at 0 K of dissociative attachment, with the electron on what is lost, in eV", "methods_and_checks": ["A threshold is the least energy that an electron has to bring for the parts at rest, with no barrier or resonance calculated, and a negative one means that the step gives out energy. Single points in PySCF, in a triple-zeta basis with diffuse functions (quadruple zeta for CCSD(T)), on ωB97X-D3(BJ) structures, with a shared spin–orbit shift and, unless the value is vertical, zero-point energy. A member may never have been made. Each ion has the lowest form that any start reached. Other isomers weren't searched for, and may lie lower. Thresholds of attachment aren't checked against measurements."], "members": [{"member": "e⁻ + ZnMeI → ZnI + CH3⁻", "ωB97M-V": 3.03, "PBE0-D3(BJ)": 3.03, "r²SCAN-D4": 2.99, "B2GP-PLYP-D3(BJ)": 3.03, "CCSD(T)": 3.1}, {"member": "e⁻ + BMeI → BI + CH3⁻", "ωB97M-V": 2.92, "PBE0-D3(BJ)": 3.32, "r²SCAN-D4": 3.3, "B2GP-PLYP-D3(BJ)": 3.11, "CCSD(T)": 2.78}, {"member": "e⁻ + AlMeI → AlI + CH3⁻", "ωB97M-V": 1.35, "PBE0-D3(BJ)": 1.7, "r²SCAN-D4": 1.78, "B2GP-PLYP-D3(BJ)": 1.53, "CCSD(T)": 1.43}, {"member": "e⁻ + GaMeI → GaI + CH3⁻", "ωB97M-V": 0.86, "PBE0-D3(BJ)": 1.06, "r²SCAN-D4": 1.08, "B2GP-PLYP-D3(BJ)": 0.95, "CCSD(T)": 0.85}, {"member": "e⁻ + InMeI → InI + CH3⁻", "ωB97M-V": 0.64, "PBE0-D3(BJ)": 0.76, "r²SCAN-D4": 0.77, "B2GP-PLYP-D3(BJ)": 0.6, "CCSD(T)": 0.56}, {"member": "e⁻ + SiMeI → SiI + CH3⁻", "ωB97M-V": 3.05, "PBE0-D3(BJ)": 3.01, "r²SCAN-D4": 2.9, "B2GP-PLYP-D3(BJ)": 2.99, "CCSD(T)": 2.94}, {"member": "e⁻ + GeMeI → GeI + CH3⁻", "ωB97M-V": 2.58, "PBE0-D3(BJ)": 2.64, "r²SCAN-D4": 2.55, "B2GP-PLYP-D3(BJ)": 2.63, "CCSD(T)": 2.56}, {"member": "e⁻ + SnMeI → SnI + CH3⁻", "ωB97M-V": 2.25, "PBE0-D3(BJ)": 2.32, "r²SCAN-D4": 2.22, "B2GP-PLYP-D3(BJ)": 2.3, "CCSD(T)": 2.24}], "agreement": {"margin": 0.05, "all methods": {"on_each_member's_sign": {"agree": 8, "disagree": 0}, "on_each_pair's_order": {"agree": 25, "disagree": 2, "too_close_to_tell": 1}}, "PBE0-D3(BJ) against ωB97M-V": {"on_each_member's_sign": {"agree": 8, "disagree": 0}, "on_each_pair's_order": {"agree": 25, "disagree": 2, "too_close_to_tell": 1}, "mean_difference": 0.145, "mean_absolute_difference_as_percent_of_the_mean_size": 7.4, "mean_absolute_difference_in_changes_between_members_as_percent_of_their_mean_size": 16.2}, "r²SCAN-D4 against ωB97M-V": {"on_each_member's_sign": {"agree": 8, "disagree": 0}, "on_each_pair's_order": {"agree": 25, "disagree": 2, "too_close_to_tell": 1}, "mean_difference": 0.114, "mean_absolute_difference_as_percent_of_the_mean_size": 8.5, "mean_absolute_difference_in_changes_between_members_as_percent_of_their_mean_size": 21.6}, "B2GP-PLYP-D3(BJ) against ωB97M-V": {"on_each_member's_sign": {"agree": 8, "disagree": 0}, "on_each_pair's_order": {"agree": 25, "disagree": 2, "too_close_to_tell": 1}, "mean_difference": 0.0575, "mean_absolute_difference_as_percent_of_the_mean_size": 4.0, "mean_absolute_difference_in_changes_between_members_as_percent_of_their_mean_size": 9.5}, "CCSD(T) against ωB97M-V": {"on_each_member's_sign": {"agree": 8, "disagree": 0}, "on_each_pair's_order": {"agree": 27, "disagree": 0, "too_close_to_tell": 1}, "mean_difference": -0.0275, "mean_absolute_difference_as_percent_of_the_mean_size": 3.1, "mean_absolute_difference_in_changes_between_members_as_percent_of_their_mean_size": 8.1}}}, {"quantity": "the threshold at 0 K of dissociative ionisation, in eV", "methods_and_checks": ["A threshold is the least energy that an electron has to bring for the parts at rest, with no barrier or resonance calculated, and a negative one means that the step gives out energy. Single points in PySCF, in a triple-zeta basis with diffuse functions (quadruple zeta for CCSD(T)), on ωB97X-D3(BJ) structures, with a shared spin–orbit shift and, unless the value is vertical, zero-point energy. A member may never have been made. Each ion has the lowest form that any start reached. Other isomers weren't searched for, and may lie lower. The check that follows covers only the members that are marked as within it. On 16 measured thresholds of dissociative ionisation (of halomethanes, three hydrides and three carbonyls), ωB97M-V is off by a mean of 0.25 eV (2.1%), which passes the limit of 3% that was set beforehand, as do its trends."], "members": [{"member": "e⁻ + ZnMeI → ZnI⁺ + CH3 + 2 e⁻", "ωB97M-V": 11.37, "PBE0-D3(BJ)": 11.3, "r²SCAN-D4": 11.36, "B2GP-PLYP-D3(BJ)": 11.26, "CCSD(T)": 11.4}, {"member": "e⁻ + BMeI → BI⁺ + CH3 + 2 e⁻", "ωB97M-V": 12.25, "PBE0-D3(BJ)": 12.29, "r²SCAN-D4": 12.08, "B2GP-PLYP-D3(BJ)": 12.1, "CCSD(T)": 12.09}, {"member": "e⁻ + AlMeI → AlI⁺ + CH3 + 2 e⁻", "ωB97M-V": 10.17, "PBE0-D3(BJ)": 10.25, "r²SCAN-D4": 10.15, "B2GP-PLYP-D3(BJ)": 10.11, "CCSD(T)": 10.21}, {"member": "e⁻ + GaMeI → GaI⁺ + CH3 + 2 e⁻", "ωB97M-V": 9.99, "PBE0-D3(BJ)": 10.01, "r²SCAN-D4": 10.0, "B2GP-PLYP-D3(BJ)": 9.92, "CCSD(T)": 10.0}, {"member": "e⁻ + InMeI → InI⁺ + CH3 + 2 e⁻", "ωB97M-V": 9.45, "PBE0-D3(BJ)": 9.4, "r²SCAN-D4": 9.36, "B2GP-PLYP-D3(BJ)": 9.3, "CCSD(T)": 9.39}, {"member": "e⁻ + SiMeI → SiI⁺ + CH3 + 2 e⁻", "ωB97M-V": 10.19, "PBE0-D3(BJ)": 10.27, "r²SCAN-D4": 10.12, "B2GP-PLYP-D3(BJ)": 10.09, "CCSD(T)": 10.17}, {"member": "e⁻ + GeMeI → GeI⁺ + CH3 + 2 e⁻", "ωB97M-V": 9.83, "PBE0-D3(BJ)": 9.82, "r²SCAN-D4": 9.71, "B2GP-PLYP-D3(BJ)": 9.72, "CCSD(T)": 9.79}, {"member": "e⁻ + SnMeI → SnI⁺ + CH3 + 2 e⁻", "ωB97M-V": 9.33, "PBE0-D3(BJ)": 9.26, "r²SCAN-D4": 9.15, "B2GP-PLYP-D3(BJ)": 9.19, "CCSD(T)": 9.27}], "agreement": {"margin": 0.05, "all methods": {"on_each_member's_sign": {"agree": 8, "disagree": 0}, "on_each_pair's_order": {"agree": 27, "disagree": 0, "too_close_to_tell": 1}}, "PBE0-D3(BJ) against ωB97M-V": {"on_each_member's_sign": {"agree": 8, "disagree": 0}, "on_each_pair's_order": {"agree": 27, "disagree": 0, "too_close_to_tell": 1}, "mean_difference": 0.0025, "mean_absolute_difference_as_percent_of_the_mean_size": 0.5, "mean_absolute_difference_in_changes_between_members_as_percent_of_their_mean_size": 6.7}, "r²SCAN-D4 against ωB97M-V": {"on_each_member's_sign": {"agree": 8, "disagree": 0}, "on_each_pair's_order": {"agree": 27, "disagree": 0, "too_close_to_tell": 1}, "mean_difference": -0.0812, "mean_absolute_difference_as_percent_of_the_mean_size": 0.8, "mean_absolute_difference_in_changes_between_members_as_percent_of_their_mean_size": 7.8}, "B2GP-PLYP-D3(BJ) against ωB97M-V": {"on_each_member's_sign": {"agree": 8, "disagree": 0}, "on_each_pair's_order": {"agree": 27, "disagree": 0, "too_close_to_tell": 1}, "mean_difference": -0.111, "mean_absolute_difference_as_percent_of_the_mean_size": 1.1, "mean_absolute_difference_in_changes_between_members_as_percent_of_their_mean_size": 3.7}, "CCSD(T) against ωB97M-V": {"on_each_member's_sign": {"agree": 8, "disagree": 0}, "on_each_pair's_order": {"agree": 27, "disagree": 0, "too_close_to_tell": 1}, "mean_difference": -0.0325, "mean_absolute_difference_as_percent_of_the_mean_size": 0.5, "mean_absolute_difference_in_changes_between_members_as_percent_of_their_mean_size": 6.6}}}, {"quantity": "the threshold at 0 K of dissociative attachment, with the electron on what remains, in eV", "methods_and_checks": ["A threshold is the least energy that an electron has to bring for the parts at rest, with no barrier or resonance calculated, and a negative one means that the step gives out energy. Single points in PySCF, in a triple-zeta basis with diffuse functions (quadruple zeta for CCSD(T)), on ωB97X-D3(BJ) structures, with a shared spin–orbit shift and, unless the value is vertical, zero-point energy. A member may never have been made. Each ion has the lowest form that any start reached. Other isomers weren't searched for, and may lie lower. Thresholds of attachment aren't checked against measurements."], "members": [{"member": "e⁻ + ZnMeI → ZnI⁻ + CH3", "ωB97M-V": 0.75, "PBE0-D3(BJ)": 0.72, "r²SCAN-D4": 0.65, "B2GP-PLYP-D3(BJ)": 0.71, "CCSD(T)": 0.83}, {"member": "e⁻ + BMeI → BI⁻ + CH3", "ωB97M-V": 2.42, "PBE0-D3(BJ)": 2.51, "r²SCAN-D4": 2.38, "B2GP-PLYP-D3(BJ)": 2.47, "CCSD(T)": 2.29}, {"member": "e⁻ + AlMeI → AlI⁻ + CH3", "ωB97M-V": 1.05, "PBE0-D3(BJ)": 1.03, "r²SCAN-D4": 1.01, "B2GP-PLYP-D3(BJ)": 1.07, "CCSD(T)": 0.99}, {"member": "e⁻ + GaMeI → GaI⁻ + CH3", "ωB97M-V": 0.43, "PBE0-D3(BJ)": 0.43, "r²SCAN-D4": 0.34, "B2GP-PLYP-D3(BJ)": 0.44, "CCSD(T)": 0.4}, {"member": "e⁻ + InMeI → InI⁻ + CH3", "ωB97M-V": 0.02, "PBE0-D3(BJ)": -0.03, "r²SCAN-D4": -0.13, "B2GP-PLYP-D3(BJ)": -0.07, "CCSD(T)": -0.06}, {"member": "e⁻ + SiMeI → SiI⁻ + CH3", "ωB97M-V": 1.69, "PBE0-D3(BJ)": 1.37, "r²SCAN-D4": 1.15, "B2GP-PLYP-D3(BJ)": 1.5, "CCSD(T)": 1.48}, {"member": "e⁻ + GeMeI → GeI⁻ + CH3", "ωB97M-V": 1.17, "PBE0-D3(BJ)": 1.04, "r²SCAN-D4": 0.83, "B2GP-PLYP-D3(BJ)": 1.14, "CCSD(T)": 1.09}, {"member": "e⁻ + SnMeI → SnI⁻ + CH3", "ωB97M-V": 0.83, "PBE0-D3(BJ)": 0.72, "r²SCAN-D4": 0.51, "B2GP-PLYP-D3(BJ)": 0.81, "CCSD(T)": 0.77}], "agreement": {"margin": 0.05, "all methods": {"on_each_member's_sign": {"agree": 7, "disagree": 0, "too_close_to_tell": 1}, "on_each_pair's_order": {"agree": 26, "disagree": 2}}, "PBE0-D3(BJ) against ωB97M-V": {"on_each_member's_sign": {"agree": 7, "disagree": 0, "too_close_to_tell": 1}, "on_each_pair's_order": {"agree": 26, "disagree": 0, "too_close_to_tell": 2}, "mean_difference": -0.0712, "mean_absolute_difference_as_percent_of_the_mean_size": 9.0, "mean_absolute_difference_in_changes_between_members_as_percent_of_their_mean_size": 15.5}, "r²SCAN-D4 against ωB97M-V": {"on_each_member's_sign": {"agree": 7, "disagree": 0, "too_close_to_tell": 1}, "on_each_pair's_order": {"agree": 26, "disagree": 2}, "mean_difference": -0.202, "mean_absolute_difference_as_percent_of_the_mean_size": 19.4, "mean_absolute_difference_in_changes_between_members_as_percent_of_their_mean_size": 23.4}, "B2GP-PLYP-D3(BJ) against ωB97M-V": {"on_each_member's_sign": {"agree": 7, "disagree": 0, "too_close_to_tell": 1}, "on_each_pair's_order": {"agree": 28, "disagree": 0}, "mean_difference": -0.0362, "mean_absolute_difference_as_percent_of_the_mean_size": 5.4, "mean_absolute_difference_in_changes_between_members_as_percent_of_their_mean_size": 9.7}, "CCSD(T) against ωB97M-V": {"on_each_member's_sign": {"agree": 7, "disagree": 0, "too_close_to_tell": 1}, "on_each_pair's_order": {"agree": 27, "disagree": 1}, "mean_difference": -0.0712, "mean_absolute_difference_as_percent_of_the_mean_size": 8.7, "mean_absolute_difference_in_changes_between_members_as_percent_of_their_mean_size": 10.6}}}]}